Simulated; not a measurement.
{"film": "amorphous In–Ga–Zn oxide (In:Ga:Zn = 2:1:3)", "defect": "an oxygen vacancy", "series": "Oxygen vacancies in amorphous In–Ga–Zn oxide (In:Ga:Zn = 2:1:3), from site to site", "method": "Plane-wave PAW DFT in our DFT code, at the one k-point (¼, ¼, ¼) and at the film's own fixed lattice. r²SCAN found the structures, with the middle of a smooth cutoff at 330 eV in the searches and then at 540 eV. HSE06, DD-PBE0 and HISS are single points at those structures, at 510 eV. DD-PBE0 has 1/ε∞ = 0.26 of exact exchange, by the film's calculated ε∞, and HISS is a double range-separated hybrid. An even number of electrons was relaxed without spin, and then tested for a lower magnetic state in r²SCAN, but in the hybrids only at saddles with a narrow gap. \"HSE06, relaxed\" is no single point, but has each structure converged again in HSE06. At each charge DFT relaxed starting structures about the site, and for a full shell that stayed there a learned potential proposed more. The lowest form at the site was taken, which needn't be the lowest in the cell. Where hops were searched, it then settled, step by step, into any lower minimum that it reaches with its electrons kept, either over less than 0.2 eV or, if that minimum is no hop away, by a way no higher than its lowest hop. Values are for the settled form unless they say otherwise. A vacancy lies at that O site of the perfect film which is left over when all O are matched to those by the least movement, so it can move while trapped electrons stay on some of the same metals. An ionised one often settles at another site, and its main level then includes that move. Annealing, which wasn't done, would let an ionised one find lower sites and the glass close up further about it, and so raise its levels. A formation energy has the Fermi level at the conduction edge, counts O from ½O₂ and H from ½H₂ at rest, and has Kumagai and Oba's correction for a charge's images. A level (q/q′) is the Fermi level at which those charges tie. Levels are counted from the same method's conduction edge in the perfect cell, with its atoms at rest, so a negative one is in the gap and a positive one in the band. That edge is at Γ, from a 2×2×2 mesh. Electrons that spread over more than a quarter of the atoms are the band's, and give no value. Atoms' shares and charges, lengths and harmonic wavenumbers are r²SCAN's. A free energy adds the ideal gas and three modes for each atom that comes or goes, and no other change in the film's vibrations or edges. To see whether the glass itself had relaxed, each full shell's form was undone, with any missing O put back in the best of up to 25 holes. A form one hop away wasn't, and may include such a gain. It's the end of one of the lowest few hops, and others may end lower. In, Ga and Zn count as bonded to O within 2.65, 2.35 and 2.5 Å, and to H within 2.45, 2.2 and 2.25. A bond to O is broken or made if it passes that by 0.15 Å on both sides. Coordinates are in Å from the O, the vacant site, the H or the middle of two H.", "film's_making": "The film is modelled by 7 cubic, periodic and stoichiometric cells of 162 atoms, with no surface and no hydrogen of their own. A learned potential cooled each from a melt, at 10 K/ps from 1,900 to 700 K, at no pressure. 3 more of this film's cells were dropped for beginning to crystallise. r²SCAN relaxed the cells to zero pressure, though a cube keeps a shear stress of about 1 GPa, and aged them: it put a vacancy (neutral, and +2) or a proton at each O, or a hydride beside each metal atom, relaxed, undid that and relaxed again, and kept any form that was over 0.04 eV lower with no O–O or metal–metal bond. A wider search can still find lower ones. A sputtered or ALD film isn't made so, and its structure may differ.", "known_errors": "At 34 sites r²SCAN's search was repeated with twice the effort and another seed. Of their 60 forms, 49 kept their energy within 0.05 eV. Seven came out lower, by up to 0.4 eV (about 30% of r²SCAN's gap), and four higher, by up to 0.75. Forms in five compositions were relaxed again in cells eight times as large, in r²SCAN at the lower cutoff and with no new search. Some bare vacancies then gave their electrons to the band, and fell by 0.4 to 1.5 eV (30% of r²SCAN's gap or more), so the small cell can hold forms that a film wouldn't. They were all three neutral ones whose filled level lay within 0.3 eV of the conduction edge, three of 13 from there to 0.7, and seven of nine at +1 within 0.6, but none of 13 deeper forms. With electrons kept at the defect, 39 levels moved by 0.05 eV (root mean square; 4% of that gap), and 81 formation energies by 0.06, but 20 others, in which more than five atoms move over 0.5 Å, by 0.18 (15%). At the same structures, 16 r²SCAN levels differed in VASP by 0.04 eV, and 40 formation energies by 0.07 (root mean squares; 3 and 5% of the gap). From each method's conduction edge, 29 levels lay on average 0.57 eV higher in r²SCAN than in the RPA with G₀W₀'s edge, and 0.40 higher in HSE06 (19 and 14% of G₀W₀'s gap). DD-PBE0's and HISS's differed from the RPA's by 2 and 5% of it (root mean squares), though their gaps are 17% wider. Where the ionised vacancy barely stays at its site, how far it settles depends on the search. ", "lab_check": "We found no measured thermodynamic level or formation energy of this defect in an amorphous film, so those and their trends with composition are unchecked. In crystalline ZnO, each method makes the vacancy deep, with no stable +1 charge, as is observed. Its filled level's depth there was 32% (1.0 eV) less than its absorption peak's energy in HSE06, which misses our bar of 0.8 eV, and 9 to 11% less in DD-PBE0 and HISS. With no bar set, 53 neutral vacancies' filled levels in amorphous InGaZnO₄ were compared with the mean optical depths of states in two sorts of transistor, which were put down to vacancies only by comparison with DFT. On average HSE06's were 17 and 31% too shallow, DD-PBE0's 36 and 13% too deep, and HISS's within 15%. HSE06's gap of amorphous InGaZnO₄ is 21% under measured ones, and DD-PBE0's and HISS's are 8 to 9% over.", "cell": {"atoms": "In24 Ga12 Zn36 O90", "side_Å": 12.69, "film's_density_g/cm³": 6.06}, "site": "cell 3, site 74 (In2GaZn), an O that was chosen at random, apart from its cell's others", "that_O_in_the_perfect_film": {"its_metals_(and_how_many_O_each_has)": "Ga at 1.95 Å (5 O), Zn at 2.04 Å (4 O), In at 2.10 Å (5 O), In at 2.49 Å (5 O)", "Bader_charge_e": -1.29, "electron's_potential_energy_over_the_mean_at_O_eV": -0.29, "atoms_within_3.5_Å_xyz": "O 0.00 0.00 0.00; Ga -0.70 -1.14 1.42; Zn -0.94 1.72 0.59; In 2.02 0.23 0.53; In 0.54 0.23 -2.42; O -1.27 0.70 2.28; O 2.29 -0.56 -1.58; O -0.03 -2.93 0.93; O -2.53 1.74 -0.44; O -1.16 -0.75 -2.98; O -2.52 -1.61 1.37; O 0.31 -1.28 3.02; O 1.93 1.30 2.37; O 2.77 -1.60 1.05; O 0.03 3.29 1.12; O -0.01 2.25 -2.65"}, "cell's_gap_eV": {"r²SCAN": 1.1, "HSE06": 2.27, "DD-PBE0": 3.06, "HISS": 3.16, "HSE06, relaxed": 2.33}, "calculated_static_permittivity_in_the_correction": 14.4, "charges": [{"charge": "+2", "starting_structures": "30, of which 6 went to another place or bonding", "has_settled_at_another_O_site": {"its_metals_(and_how_many_O_each_has)": "Zn at 1.90 Å (4 O), Zn at 1.98 Å (4 O), Zn at 2.00 Å (4 O), Ga at 2.11 Å (5 O)", "Bader_charge_e": -1.29, "electron's_potential_energy_over_the_mean_at_O_eV": 0.13}, "from_the_chosen_site_Å": 2.7, "film's_change": {"furthest_move": "O by 2.53 Å", "move_over_0.5_Å": "4 O", "bonds_broken": "1 In–O and 3 Zn–O", "bonds_made": "1 In–O and 1 Zn–O"}, "atoms_within_3.5_Å_xyz": "O 1.01 -1.23 0.73; Zn -1.85 0.62 0.22; Zn 0.34 1.20 -1.84; Zn 1.73 0.55 1.29; Ga 0.57 -1.94 -0.95; O -1.43 0.68 -1.66; O 1.19 -0.61 -2.14; O -1.14 1.82 1.56; O -1.25 -2.23 -0.87; O 1.39 2.51 -1.03; Ga 0.62 -1.87 2.46; Ga -2.15 -2.32 0.74; O -3.00 -0.71 1.07; O 3.29 0.57 0.12; O 0.94 -0.18 3.24; O 1.63 2.31 2.05", "formation_energy_eV": {"r²SCAN": 2.65, "HSE06": 2.8, "DD-PBE0": 3.5, "HISS": 3.75, "HSE06, relaxed": 2.87}, "of_which_the_images'_correction_in_r²SCAN_eV": 0.36, "a_lower_form_one_hop_away": {"hop": "the vacancy moves", "barrier_in_r²SCAN_eV": 0.47, "formation_energy_eV": {"r²SCAN": 2.61, "HSE06": 2.73, "DD-PBE0": 3.44, "HISS": 3.63, "HSE06, relaxed": 2.8}}, "formation_energy_at_the_chosen_site,_before_it_settles_eV": {"r²SCAN": 4.29, "HSE06": 4.48, "DD-PBE0": 5.2, "HISS": 5.55, "HSE06, relaxed": 4.56}}, {"charge": "+1", "starting_structures": "3", "trapped_electrons": {"of_the_highest_filled_level": "In with 4 O has 24% (and gains 0.45 e), Zn with 3 O has 9% (and gains 0.12 e)", "closest_of_those_metals": "In–Zn at 3.18 Å, against 3.31 in the perfect film"}, "film's_change": {"furthest_move": "Ga by 0.34 Å"}, "trapped_electrons'_Kohn–Sham_level_eV": {"r²SCAN": -0.71, "HSE06": -1.3, "DD-PBE0": -2.03, "HISS": -1.87, "HSE06, relaxed": -1.28}, "formation_energy_eV": {"r²SCAN": 4.14, "HSE06": 4.18, "DD-PBE0": 4.56, "HISS": 4.93, "HSE06, relaxed": 4.23}, "of_which_the_images'_correction_in_r²SCAN_eV": 0.12}, {"charge": "0", "starting_structures": "32", "trapped_electrons": {"of_the_highest_filled_level": "In with 4 O has 18% (and gains 0.71 e), Zn with 3 O has 11% (and gains 0.24 e), Ga with 4 O has 6% (and gains 0.22 e)", "closest_of_those_metals": "In–Zn at 2.77 Å, against 3.31 in the perfect film"}, "film's_change": {"furthest_move": "In by 0.40 Å"}, "atoms_within_3.5_Å_xyz": "In 1.62 0.27 0.46; Zn -0.79 1.62 0.54; Ga -0.73 -1.19 1.62; O -1.23 0.66 2.24; In 0.61 0.33 -2.66; O 2.19 -0.60 -1.67; O -2.43 1.71 -0.40; O -0.04 -2.88 0.96; O 2.68 -1.45 1.03; O -1.12 -0.72 -2.98; O 1.92 1.32 2.39; O -2.54 -1.64 1.45; O 0.29 -1.34 3.17; O 2.90 1.89 -0.11; O 0.02 3.28 1.13", "trapped_electrons'_Kohn–Sham_level_eV": {"r²SCAN": -0.7, "HSE06": -1.32, "DD-PBE0": -2.05, "HISS": -1.84, "HSE06, relaxed": -1.34}, "formation_energy_eV": {"r²SCAN": 3.75, "HSE06": 3.51, "DD-PBE0": 3.54, "HISS": 3.91, "HSE06, relaxed": 3.52}}], "level_(+2/0)_from_the_conduction_edge_eV": {"r²SCAN": 0.55, "HSE06": 0.36, "DD-PBE0": 0.02, "HISS": 0.08, "HSE06, relaxed": 0.33}, "that_level_with_the_lower_forms_one_hop_away_eV": {"r²SCAN": 0.57, "HSE06": 0.39, "DD-PBE0": 0.05, "HISS": 0.14, "HSE06, relaxed": 0.36}, "stable_charge_at_the_conduction_edge,_before_any_hop": {"r²SCAN": "+2", "HSE06": "+2", "DD-PBE0": "+2", "HISS": "+2", "HSE06, relaxed": "+2"}, "those_methods_agree_on_it": true, "levels_with_every_charge_at_the_chosen_site_eV": {"(+2/0)": {"r²SCAN": -0.27, "HSE06": -0.49, "DD-PBE0": -0.83, "HISS": -0.82, "HSE06, relaxed": -0.52}, "(+2/+1)": {"r²SCAN": -0.15, "HSE06": -0.3, "DD-PBE0": -0.64, "HISS": -0.61, "HSE06, relaxed": -0.33}, "(+1/0)": {"r²SCAN": -0.39, "HSE06": -0.67, "DD-PBE0": -1.01, "HISS": -1.02, "HSE06, relaxed": -0.71}}, "correlation_energy_U_there,_the_second_electron's_level_less_the_first's_eV": {"r²SCAN": -0.25, "HSE06": -0.37, "DD-PBE0": -0.37, "HISS": -0.4, "HSE06, relaxed": -0.38}, "notes": ["At charge +2, it settled further once its search was pooled with another in this cell."], "note_on_the_runs": "A run of rough relaxations has up to four, with the time of all and the steps of the longest.", "run_times": ["rough r²SCAN relaxations of a search, in our DFT code, 31 runs (161 to 162 atoms): 65 to 1,946 s each on 4 vCPUs (AMD EPYC, AMD EPYC 9755, Intel Xeon).", "relaxations with a learned potential, and not DFT, 2 runs (161 atoms): 6 to 7 s each on one shared H100.", "r²SCAN relaxation and single point, in our DFT code, 5 runs (161 to 162 atoms): 152 to 657 s each on 8 vCPUs (AMD EPYC, Intel Xeon).", "single points in HSE06, DD-PBE0, HISS, with the search for lower states, in our DFT code, 5 runs (161 to 162 atoms): 36 to 183 s each on one H100.", "HSE06 relaxation and single point, in our DFT code, 5 runs (161 to 162 atoms): 23 to 56 s each on one H100.", "the molecule O₂ in each method, in our DFT code (2 atoms): 46 s on one H200.", "r²SCAN force constants by finite differences, in our DFT code (162 atoms): 253 s on 8 vCPUs (Intel Xeon).", "single points in r²SCAN, HSE06, DD-PBE0, HISS, with the search for lower states, in our DFT code (162 atoms): 111 s on one H100.", "single points in HSE06, with the search for lower states, in our DFT code (162 atoms): 37 s on one H100."]}